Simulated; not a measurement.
{"formula": "Ca3Ir4Sn4", "space_group": "I-43m", "property": "optical response and colour of a metal", "method": {"name": "r²SCAN", "program": "dft", "known_error": "In our tests on 21 metals, its reflectance near 633 nm missed the measured one by 4 percentage points in the median, but by 19 to 28 in copper, TiN and AuAl₂, and in an earlier test by 38 in VN."}, "notes": ["The spectrum is that of independent particles, without local fields or spin–orbit coupling. The free electrons' damping isn't calculated, but taken as 0.1 eV. The transitions between bands are smeared by 0.1 eV, and their lifetimes, which would smooth peaks and dips, are left out.", "A reflectance is a flat surface's at normal incidence, and the colour is that of its mirror reflection in daylight. They and ε are means over polarisations. The film is free-standing and has that mean ε, and the sunlight is AM1.5G. The sphere is far smaller than the wavelength, and a value for a range is a mean over photon energy. The dip is the lowest clear local minimum from 390 to 750 nm, and its place is only rough.", "The lowest plasmon is taken as the first energy at which ε₁ rises through zero with an ε₂ under 2, or under 5 if that zero is sharp. The strongest peak of energy loss can lie far higher. Over 8 eV ε₁ often grazes zero, so the plasmon can be many eV wide, and another zero could have counted. Its energy hasn't been tested against measurement."], "structure": {"cell": {"a": 8.005}, "sites": [["Ca", "6b", 0, 0.5, 0.5], ["Ir", "8c", 0.126, 0.126, 0.126], ["Sn", "8c", 0.3075, 0.3075, 0.3075]], "relaxed_in": "r²SCAN", "starting_structure": "a calculated one from the Alexandria database"}, "values": {"unscreened_plasma_energy_of_free_electrons_eV": 2.14, "lowest_plasmon_eV": 12.3, "interband_onset_eV": null, "reflectance_percent": {"450 nm": 38, "550 nm": 44, "633 nm": 39, "650 nm": 40}, "permittivity_at_633_nm": {"ε1": 4.8, "ε2": 11}, "dip_in_reflectance": {"wavelength_nm": 480, "reflectance_percent": 36}, "interband_ε2": {"0.5 eV": 70, "0.75 eV": 22, "1 eV": 10, "1.25 eV": 26, "1.5 eV": 13, "2 eV": 11, "3 eV": 13, "5 eV": 8.0}, "colour_CIELAB": {"L*": 70, "a*": -2, "b*": 4, "C*": 4}, "sunlight_absorbed_by_an_opaque_piece_percent": 53, "daylight_through_a_10_nm_film_percent": 35, "absorption_of_a_small_sphere_in_water_um2_per_um3": {"400 to 700 nm": 15, "700 to 1350 nm": 7.7}, "mean_interband_ε2_from_800_to_2500_nm": 24}, "ground_state": {"method": "r²SCAN", "program": "dft", "energy_above_hull_meV_per_atom": 47, "magnetic_order": "none"}, "notes_on_the_results": {"notes": ["The mean ε₁ first rises through zero at 0.22 eV, but with an ε₂ of 118 that is too damped to count as a plasmon. The lowest zero that is sharp, or has little loss, is the plasmon at 12.30 eV.", "Up to 8 eV, the mean ε₂ of the transitions between bands has local peaks of 27 at 1.3 eV, 13 at 3.0 eV and 12 at 4.8 eV. It is already over 1 at 0.3 eV, the lowest energy that is looked at, so no onset is given. A clear window, in which it stays under 1 just above the plasmon, is looked for only where the plasmon lies under 5 eV.", "Between 0.5 and 5 eV, a small sphere of it in water absorbs with its most prominent peak at 4.44 eV, where its cross-section for each volume is 50 μm² per μm³ and ε is 0.18 + 7.8i. By 5 eV that cross-section has risen further, to 65. The sphere's plasmon needs ε₁ near −3.5 and a small ε₂."]}, "run_times": {"this_property": ["r²SCAN single point with independent-particle optics (11 atoms, 7×7×7 k-mesh, 185 bands, k·p interpolation between the k-points): 80 s on 4 vCPUs (AMD EPYC)."]}}